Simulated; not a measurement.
{"formula": "SrCaAgGe", "space_group": "F-43m", "property": "relaxed structure and formation energy", "method": {"name": "r²SCAN", "program": "dft", "known_error": "On alloys and other crystals with few anions or none in our tests, it missed measured formation enthalpies by 0.05 eV per atom and volumes by 1.5% on average. Its competing phases and elements may have used any of our builds. Put on one zero, their energies agreed within 0.13 meV per atom in nine of ten, but about one magnetic run in fifty ended in another state."}, "notes": ["A learned potential took the relaxation's first steps, and DFT finished it. No distortion of lower symmetry was looked for, except any that an order of spins or orbitals brings, so the crystal may be unstable against one.", "The hull is built from a list of measured and predicted phases of these elements, in the same method. Most of those were relaxed by a learned potential and then loosely by DFT, which in a few left the potential's cell as it was.", "In our tests the cohesive energies of 22 transition metals missed by 0.4 eV per atom on average, and a compound carries its elements' errors in proportion.", "The states at the Fermi level are averaged over about 0.1 eV.", "The formation energy is relative to fcc Sr (ferromagnetic in r²SCAN, unlike the real metal; the moments lower that metal by about 8 meV per Sr atom), fcc Ca, fcc Ag and diamond Ge.", "Our list of phases has no other structure of this formula, so none was compared."], "values": {"formation_energy_eV_per_atom": -0.468, "energy_above_hull_meV_per_atom": 102, "cohesive_energy_eV_per_atom": 3.12, "band_gap_eV": 0.0, "states_at_fermi_level_per_eV_per_atom": 0.54, "unenhanced_sommerfeld_coefficient_mJ_per_K2_per_mol_of_atoms": 1.28, "density_g_per_cm3": 4.87, "volume_Å3_per_atom": 26.27, "magnetic_order": "none", "dimensions_of_bonding": 3, "is_polar": false, "nearest_neighbours_Å": {"Ca–Ag": 3.24, "Sr–Ge": 3.24}, "neighbours": {"Sr": "4 Ge at 3.24 Å, 4 Ag at 3.24 Å and 6 Ca at 3.75 Å", "Ca": "4 Ag at 3.24 Å, 4 Ge at 3.24 Å and 6 Sr at 3.75 Å", "Ag": "4 Ca at 3.24 Å and 4 Sr at 3.24 Å", "Ge": "4 Sr at 3.24 Å and 4 Ca at 3.24 Å"}, "shortest_distances_of_other_pairs_Å": {"Ag–Ge": 3.75}, "lowest_mixture_of_other_formulas": [{"formula": "SrAg2", "space_group": "Imma", "share_of_atoms": 0.375, "formation_energy_eV_per_atom": -0.287, "structure_is_from": "the Materials Project"}, {"formula": "SrCaGe", "space_group": "Pnma", "share_of_atoms": 0.375, "formation_energy_eV_per_atom": -0.728, "structure_is_from": "the Materials Project"}, {"formula": "CaGe", "space_group": "Cmcm", "share_of_atoms": 0.25, "formation_energy_eV_per_atom": -0.757, "structure_is_from": "the Materials Project"}], "energy_above_that_mixture_meV_per_atom": 102}, "structure": {"cell": {"a": 7.491}, "sites": [["Sr", "4a", 0, 0, 0], ["Ca", "4b", 0.5, 0.5, 0.5], ["Ag", "4c", 0.25, 0.25, 0.25], ["Ge", "4d", 0.75, 0.75, 0.75]], "relaxed_in": "r²SCAN", "before_relaxation": {"source": "a calculated one from the Alexandria database", "space_group": "F-43m", "cell": {"a": 7.539}, "sites": [["Sr", "4a", 0, 0, 0], ["Ca", "4b", 0.5, 0.5, 0.5], ["Ag", "4c", 0.25, 0.25, 0.25], ["Ge", "4d", 0.75, 0.75, 0.75]]}}, "notes_on_the_results": {"notes": ["No lower state came from starting with parallel or opposed spins."]}, "run_times": {"relaxation_and_ground_state": ["The learned potential PET-MAD, first guess at the structure, which DFT may not use (4 atoms): 9 s on 4 vCPUs (AMD EPYC).", "r²SCAN single point, 8 runs: from 4 s (4 atoms, 432 k-points, light settings) to 21 s (8 atoms, 256 k-points, spin-polarised, light settings) on 4 vCPUs (AMD EPYC), summing to 74 s.", "r²SCAN relaxation, 2 runs (4 atoms, 4 steps): 8 s (7×7×7 k-mesh) and 16 s (2,000 k-points) on 4 vCPUs (AMD EPYC).", "r²SCAN single point with band energies (4 atoms, 432 k-points, bands at 83 k-points): 9 s on 4 vCPUs (AMD EPYC).", "Together these used 7.7 vCPU-minutes."]}}